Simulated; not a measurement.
{"formula": "AlAs", "space_group": "F-43m", "property": "surface energy and band edges", "of": {"face": "(1 1 0)", "termination": "AlAs, with AlAs at 2.01 Å beneath it as cut"}, "method": {"name": "r²SCAN on a slab, with HSE06 for the band edges that are marked so", "program": "dft", "known_error": "In our tests on ten faces, ionisation energies were on average 0.4 eV off in HSE06 and 0.8 in r²SCAN, and up to 1.1 and 1.7 too low (MgO), and seven faces' affinities 0.3 and 0.4 eV off on average, and up to 0.9 and 1.2; the surface energy is untested."}, "notes": ["The band edges are the crystal's own, and leave out the face's states in the gap.", "The cut breaks 8.8 Al–As (2.46 Å) bonds per nm², for the two new faces together.", "The slab is bare and stoichiometric. A learned potential (PET-OMat) chose its cut and starting positions, from which r²SCAN relaxed it, with its middle held. A reconstruction may have been missed.", "The remaining notes are on the crystal's structure and ground state.", "The gap in r²SCAN is typically 20 to 30% too narrow, by our tests."], "values": {"surface_energy_J_per_m2": 0.86, "ionisation_energy_eV": 5.59, "electron_affinity_eV": 3.78, "ionisation_energy_hse06_eV": 5.78, "electron_affinity_hse06_eV": 3.69, "gap_at_face_eV": 1.33, "empty_surface_states_below_conduction_bottom_eV": 0.49, "tensile_surface_stress_averaged_over_directions_N_per_m": 0.6, "outer_atoms_move_out_from_slab_middle_A": {"Al": -0.47, "As": 0.2}}, "measured": ["Measured on AlAs (F-43m): electron affinity 3.5 eV (300 K).", "Measured on AlAs (zincblende, F-43m): electron affinity 3.5 eV (298 K).", "Measured on AlAs (F-43m): ionisation energy 6 eV."], "structure": {"cell": {"a": 5.678}, "sites": [["Al", "4a", 0, 0, 0], ["As", "4c", 0.25, 0.25, 0.25]], "relaxed_in": "r²SCAN", "starting_structure": "a measured one from the Crystallography Open Database", "slab": {"atoms": 22, "thickness_A": 22.1, "surface_cell": {"a": 4.02, "b": 5.68, "gamma": 90.0}}}, "ground_state": {"method": "r²SCAN", "program": "dft", "energy_above_hull_meV_per_atom": 0, "magnetic_order": "none"}, "run_times": {"this_property": ["The learned potential PET-OMat, first guess at the structure, which DFT may not use (2 atoms): 10 s on 4 vCPUs (Intel Xeon).", "The learned potential PET-OMat, screening and relaxations of candidate slabs, 4 runs (at most 128 atoms): from 32 s (1 face) to 72 s (7 faces) on 16 vCPUs (AMD EPYC), summing to 3.1 min.", "r²SCAN relaxation in a fixed cell, 2 runs (cell with vacuum): 33 s (16 atoms, 12 k-points, 3 steps) and 2.5 min (20 atoms, 9 k-points, 5 steps) on 4 vCPUs.", "r²SCAN relaxation in a fixed cell, 2 runs (cell with vacuum, 3 steps): 21 s (28 atoms, 9 k-points) and 22 s (22 atoms, 12 k-points) on 16 vCPUs (AMD EPYC).", "r²SCAN single point, 10 runs: from 2 s (2 atoms, 285 k-points) to 57 s (28 atoms, 16 k-points, cell with vacuum) on 4 vCPUs, summing to 2.8 min.", "r²SCAN single point, 6 runs: from 8 s (2 atoms, 4,900 k-points) to 6.2 min (48 atoms, 56 k-points, cell with vacuum) on 16 vCPUs, summing to 10 min.", "r²SCAN single point with band energies, 2 runs (cell with vacuum): 23 s (22 atoms, 20 k-points, bands at 33 k-points) and 40 s (28 atoms, 16 k-points, bands at 28 k-points) on 16 vCPUs (AMD EPYC).", "r²SCAN single point with band energies, 2 runs (2 atoms, bands at 1 k-point): 1 s (5×5×5 k-mesh) and 3 s (6×6×6 k-mesh) on 4 vCPUs.", "HSE06 single point with band energies (2 atoms, 6×6×6 k-mesh, bands at 1 k-point): 5 s on 16 vCPUs (Intel Xeon).", "HSE06 single point, 2 runs (9 k-points, cell with vacuum): 61 s (16 atoms) and 2.5 min (20 atoms) on 16 vCPUs.", "Together these used 5.4 vCPU-hours.", "These runs were for 4 cuts of its faces together."]}}